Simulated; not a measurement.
{"formula": "Fe2HfIn", "space_group": "Pmma", "property": "plasma frequency and Fermi velocity", "method": {"name": "r²SCAN", "program": "The DFT code and BoltzTraP2 26.3.1", "known_error": "In our tests on 28 metals, its plasma frequencies missed the measured ones by 13% in the median and were mostly too high, most of all in the magnets Fe and FeSn, at 1.7 and 2.6 times the measured."}, "notes": ["BoltzTraP2 interpolated the bands from 952 irreducible k-points. The sums over the Fermi surface are at 300 K, without spin–orbit coupling. The plasma frequency is Drude's, unscreened. All electrons are taken to have one mean free path λ, which isn't calculated. Correlations that make electrons heavier are left out.", "These are the figures of the magnetic order that is given, and can change much with that order.", "The remaining notes are on the crystal's structure and ground state.", "r²SCAN puts the magnetic metals Cr, Fe and Co too low in energy beside many of their compounds, so one that has been made can seem unstable, most of all where that element is among its competing phases.", "r²SCAN can give a metal moments that are too large, or that the real one lacks, and can choose the wrong order."], "structure": {"cell": {"a": 4.926, "b": 3.936, "c": 6.904}, "sites": [["Fe", "2a", 0, 0, 0], ["Fe", "2f", 0.25, 0.5, 0.0986], ["Hf", "2f", 0.25, 0.5, 0.7253], ["In", "2e", 0.25, 0, 0.3666]], "relaxed_in": "r²SCAN", "starting_structure": "a calculated one from the Alexandria database"}, "values": {"plasma_frequency_eV": 2.71, "rms_fermi_velocity_1e5_m_per_s": 3.0, "resistivity_times_mean_free_path_1e-16_ohm_m2": 22.0, "lowest_plasma_frequency_eV": 1.2, "highest_plasma_frequency_eV": 3.33, "resistivity_times_mean_free_path_along_best_axis_1e-16_ohm_m2": 15.2, "resistivity_times_mean_free_path_along_worst_axis_1e-16_ohm_m2": 86.8}, "ground_state": {"method": "r²SCAN", "program": "dft", "energy_above_hull_meV_per_atom": 102, "magnetic_order": "antiferromagnetic"}, "notes_on_the_results": {"notes": ["The plasma frequency is 3.33 eV along b, 3.10 along a and 1.20 along c, with a root mean square of 2.71. On their own k-mesh, these sums have 0.52 states per eV and atom at the Fermi level.", "The resistivity times λ is 15.2 × 10⁻¹⁶ Ω m² along b, 16.8 along a and 86.8 along c, with a harmonic mean of 22.0."]}, "run_times": {"this_property": ["r²SCAN single point with band energies, 8 runs (16 atoms, 330 k-points, spin-polarised): from 39 s (bands at 64 k-points) to 2.5 min (bands at 320 k-points) on 16 vCPUs (Intel Xeon), summing to 14 min.", "BoltzTraP2, band interpolation and Boltzmann transport, 4 runs (16 atoms, 14 bands): from 5 s (64 irreducible k-points) to 11 s (952 irreducible k-points) on 4 vCPUs (AMD EPYC), summing to 27 s.", "Together these used 3.7 vCPU-hours."]}}